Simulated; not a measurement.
{"material": "CaSi₂ on H-terminated diamond(110)", "family": "contacts to diamond", "design": {"semiconductor": "diamond", "face": "(110)", "contact": "CaSi2", "termination": "H"}, "name": "CaSi₂ on H-terminated diamond(110)", "semiconductor": "diamond", "semiconductor_face": "(110)", "contact": "CaSi2", "contact_structure": "CaSi₂ type", "contact_space_group": "R-3m", "spin": "none, so any magnetic order is left out", "terminating_element": "H", "segregated_element": null, "method": "Periodic cells of alternating semiconductor and contact, each with two interfaces and its own orientation of the contact, which takes the strain. The learned potential PET-MAD chose each cell's endings and arrangement. Our DFT code then relaxed all but the semiconductor's middle in r²SCAN (PAW, 480 eV). A barrier joins r²SCAN's Fermi level to the bulk's HSE06 band edges through the electrostatic potential in that middle, with spin–orbit coupling in the valence edge. It and the interface energy are means of the cell's two interfaces. The interface energy is against the bulk semiconductor and the strained contact, whose strain energy is the learned potential's, at the chemical potentials given, which are in the middle of any range that is left free, and against the pure element for any added atoms. That with no reservoir has each cell at the potentials that favour it least, of those that the two crystals allow. A relaxation has settled once its forces are under 0.12 eV/Å and the next step promises under 0.03 eV, or once they are under 0.35 eV/Å and two steps have gained under 0.03 eV.", "check_against_measurements": {"summary": "This method failed its comparison with measurements on such contacts. Against published hole barriers of 38 contacts on bare or terminated diamond, it was 0.62 eV off (root mean square), and 0.31 eV too high on average. The difference between two contacts or terminations was 0.66 eV off, which ties with the 0.67 eV of predicting none. Compounds and interface energies are unchecked. That comparison came before terminated faces were made to keep their order, and a rerun of most of those cases was no better. The calculated gap is 5.30 eV, against a measured 5.47 (as quoted by Baumann and Nemanich, Journal of Applied Physics 83, 2072, 1998). So these values are this method's, and aren't known to be a real contact's.", "properties": {}}, "notes": ["with one cell, the barrier is that of the arrangement found, and another search could give a different one", "every interface is clean and at 0 K; the search lets the outer 3 to 4 Å of each crystal mix, which for a reactive metal can take up most or all of the contact, as that may be only 11 Å thick", "the search is short and can miss the lowest arrangement, and the barriers have no image lowering or band bending", "the k-mesh is shifted to leave out the zone's centre, so states at a band's very edge aren't sampled; a negative barrier means that the Fermi level lies in the band, and its size is rough", "VASP supplied the band edges' small steps from the k-mesh to the true extrema, and the spin–orbit shift", "each face has one terminating atom for each of its outer atoms, and the search favoured arrangements that keep that layer on it under the contact"], "electron_barrier_eV": 4.32, "hole_barrier_eV": 0.98, "hse06_band_gap_eV": 5.3, "interface_energy_J_per_m2": 0.23, "interface_energy_with_no_reservoir_J_per_m2": 0.62, "values_are": "means over the cells", "cells_without_a_result": 0, "barrier_standard_error_eV": 0.14, "barrier_standard_error_is": "from the 0.14 eV by which such a contact's cells usually scatter", "chemical_potentials_against_the_elements_eV": {"C": 0.0, "Ca": -0.65, "Si": -0.32}, "cells": [{"contact_face": "(0001)", "contact_strains_percent": [6.3, -2.4], "area_angstrom2": 53.8, "formula": "C180H24Ca16Si24", "electron_barrier_eV": 4.32, "hole_barrier_eV": 0.98, "interface_energy_J_per_m2": 0.23, "k_mesh": [4, 4, 1], "largest_force_eV_per_angstrom": 0.161, "relaxation_settled": true, "thickest_mixed_layer_angstrom": 0.0, "contact_atoms": 40, "contact_atoms_over_3.6_angstrom_from_the_semiconductors": 40, "structure_from_the_learned_potential": {"lattice_angstrom": [[0.0, 7.121, 0.0], [-7.553, 0.0, 0.0], [-2.519, -2.618, 40.739]], "species": ["Si", "Si", "Si", "Si", "Si", "Si", "Si", "Si", "Ca", "Ca", "Ca", "Ca", "H", "H", "H", "H", "H", "H", "H", "H", "H", "H", "H", "H", "C", "C", "C", "C", "C", "C", "C", "C", "C", "C", "C", "C", "C", "C", "C", "C", "C", "C", "C", "C", "C", "C", "C", "C", "C", "C", "C", "C", "C", "C", "C", "C", "C", "C", "C", "C", "C", "C", "C", "C", "C", "C", "C", "C", "C", "C", "C", "C", "C", "C", "C", "C", "C", "C", "C", "C", "C", "C", "C", "C", "C", "C", "C", "C", "C", "C", "C", "C", "C", "C", "C", "C", "C", "C", "C", "C", "C", "C", "C", "C", "C", "C", "C", "C", "C", "C", "C", "C", "C", "C", "C", "C", "C", "C", "C", "C", "C", "C", "C", "C", "C", "C", "C", "C", "C", "C", "C", "C", "C", "C", "C", "C", "C", "C", "C", "C", "C", "C", "C", "C", "C", "C", "C", "C", "C", "C", "C", "C", "C", "C", "C", "C", "C", "C", "C", "C", "C", "C", "C", "C", "C", "C", "C", "C", "C", "C", "C", "C", "C", "C", "C", "C", "C", "C", "C", "C", "C", "C", "C", "C", "C", "C", "C", "C", "C", "C", "C", "C", "C", "C", "C", "C", "C", "C", "C", "C", "C", "C", "C", "C", "H", "H", "H", "H", "H", "H", "H", "H", "H", "H", "H", "H", "Ca", "Ca", "Ca", "Ca", "Si", "Si", "Si", "Si", "Si", "Si", "Si", "Si", "Ca", "Ca", "Ca", "Ca", "Si", "Si", "Si", "Si", "Si", "Si", "Si", "Si", "Ca", "Ca", "Ca", "Ca"], "cartesian_positions_angstrom": [[-5.984, 1.308, -15.249], [-2.21, 1.309, -15.249], [-4.097, 4.87, -15.25], [-0.321, 4.867, -15.251], [-5.988, 6.078, -14.279], [-2.208, 6.078, -14.28], [-0.32, 2.515, -14.275], [-4.099, 2.52, -14.273], [-5.983, 1.268, -12.192], [-2.21, 1.268, -12.193], [-4.1, 4.849, -12.193], [-0.319, 4.838, -12.196], [-7.555, 2.996, -9.078], [-2.516, 6.545, -9.074], [-6.292, 5.03, -9.07], [-5.041, 3.0, -9.078], [-1.266, 1.468, -9.071], [-5.031, 6.558, -9.076], [-7.545, 6.556, -9.077], [-1.256, 5.027, -9.074], [-3.778, 1.457, -9.074], [-2.529, 2.992, -9.073], [-6.3, 1.472, -9.063], [-3.773, 5.024, -9.069], [-0.005, 3.582, -8.151], [-1.263, 4.431, -8.153], [-2.521, 3.582, -8.149], [-3.776, 0.866, -8.15], [-0.0, 0.017, -8.149], [-5.039, 3.584, -8.15], [-6.3, 4.432, -8.149], [-2.518, 0.018, -8.152], [-1.259, 0.868, -8.152], [-6.296, 0.867, -8.147], [-3.779, 4.43, -8.146], [-5.035, 0.021, -8.149], [-0.004, 2.666, -6.924], [-1.259, 5.34, -6.924], [-6.294, 5.348, -6.921], [-1.26, 1.78, -6.924], [-2.52, 2.664, -6.923], [-2.516, 6.227, -6.922], [-0.004, 6.227, -6.92], [-3.781, 1.782, -6.924], [-6.296, 1.783, -6.921], [-5.036, 2.669, -6.922], [-3.778, 5.346, -6.921], [-5.034, 6.23, -6.922], [-1.257, 4.451, -5.663], [-3.781, 0.891, -5.664], [0.001, 3.557, -5.665], [-6.292, 4.449, -5.663], [-1.263, 0.893, -5.662], [-2.521, 0.001, -5.662], [-5.039, 0.0, -5.666], [-0.006, 7.12, -5.663], [-2.516, 3.558, -5.663], [-3.776, 4.451, -5.663], [-6.299, 0.89, -5.659], [-5.033, 3.558, -5.663], [-3.775, 1.782, -4.405], [-1.262, 5.344, -4.407], [0.001, 2.67, -4.405], [-6.297, 5.34, -4.406], [-1.26, 1.784, -4.405], [-3.779, 5.345, -4.405], [-7.554, 6.23, -4.405], [-2.52, 6.233, -4.404], [-5.041, 6.233, -4.409], [-6.294, 1.783, -4.404], [-2.518, 2.672, -4.405], [-5.035, 2.67, -4.406], [0.0, 0.0, -3.147], [-1.259, 4.451, -3.147], [0.0, 3.561, -3.147], [-1.259, 0.89, -3.147], [-5.036, 0.0, -3.147], [-6.294, 4.451, -3.147], [-5.036, 3.561, -3.147], [-6.294, 0.89, -3.147], [-2.518, 0.0, -3.147], [-3.777, 4.451, -3.147], [-2.518, 3.561, -3.147], [-3.777, 0.89, -3.147], [-6.294, 1.78, -1.888], [0.0, 6.231, -1.888], [-6.294, 5.341, -1.888], [0.0, 2.67, -1.888], [-3.777, 1.78, -1.888], [-5.036, 6.231, -1.888], [-3.777, 5.341, -1.888], [-5.036, 2.67, -1.888], [-1.259, 1.78, -1.888], [-2.518, 6.231, -1.888], [-1.259, 5.341, -1.888], [-2.518, 2.67, -1.888], [-5.036, 3.561, -0.629], [-6.294, 0.89, -0.629], [-5.036, 0.0, -0.629], [-6.294, 4.451, -0.629], [-2.518, 3.561, -0.629], [-3.777, 0.89, -0.629], [-2.518, 0.0, -0.629], [-3.777, 4.451, -0.629], [0.0, 3.561, -0.629], [-1.259, 0.89, -0.629], [0.0, 0.0, -0.629], [-1.259, 4.451, -0.629], [-3.777, 5.341, 0.629], [-5.036, 2.67, 0.629], [-3.777, 1.78, 0.629], [-5.036, 6.231, 0.629], [-1.259, 5.341, 0.629], [-2.518, 2.67, 0.629], [-1.259, 1.78, 0.629], [-2.518, 6.231, 0.629], [-6.294, 5.341, 0.629], [-7.553, 2.67, 0.629], [-6.294, 1.78, 0.629], [-7.553, 6.231, 0.629], [-2.518, 0.0, 1.888], [-3.777, 4.451, 1.888], [-2.518, 3.561, 1.888], [-3.777, 0.89, 1.888], [0.0, 0.0, 1.888], [-1.259, 4.451, 1.888], [0.0, 3.561, 1.888], [-1.259, 0.89, 1.888], [-5.036, 0.0, 1.888], [-6.294, 4.451, 1.888], [-5.036, 3.561, 1.888], [-6.294, 0.89, 1.888], [-1.259, 1.78, 3.147], [-2.518, 6.231, 3.147], [-1.259, 5.341, 3.147], [-2.518, 2.67, 3.147], [-6.294, 1.78, 3.147], [-7.553, 6.231, 3.147], [-6.294, 5.341, 3.147], [-7.553, 2.67, 3.147], [-3.777, 1.78, 3.147], [-5.036, 6.231, 3.147], [-3.777, 5.341, 3.147], [-5.036, 2.67, 3.147], [-5.034, 0.002, 4.407], [-5.038, 3.563, 4.406], [0.0, 3.561, 4.405], [-1.258, 0.89, 4.406], [-2.519, 3.561, 4.404], [-7.553, -0.002, 4.407], [-1.26, 4.449, 4.407], [-6.296, 4.452, 4.404], [-3.773, 0.891, 4.406], [-3.778, 4.45, 4.405], [-2.516, -0.0, 4.404], [-6.295, 0.89, 4.405], [-2.517, 2.671, 5.661], [-0.002, 6.23, 5.664], [-5.036, 6.231, 5.663], [0.001, 2.67, 5.662], [-5.035, 2.67, 5.66], [-6.295, 5.343, 5.66], [-1.258, 1.782, 5.662], [-2.519, 6.232, 5.661], [-6.293, 1.781, 5.661], [-1.261, 5.343, 5.662], [-3.776, 1.782, 5.662], [-3.778, 5.342, 5.661], [-2.52, 7.122, 6.917], [-2.517, 3.562, 6.918], [-1.257, 4.451, 6.918], [-7.552, 0.002, 6.916], [-5.034, 3.561, 6.916], [-3.778, 0.893, 6.916], [-5.036, 7.124, 6.918], [-6.296, 0.891, 6.916], [-7.552, 3.56, 6.918], [-6.294, 4.452, 6.916], [-1.259, 0.891, 6.918], [-3.776, 4.454, 6.919], [-3.776, 5.347, 8.178], [-1.257, 5.345, 8.178], [-7.552, 6.229, 8.172], [-1.259, 1.785, 8.175], [-3.777, 1.784, 8.176], [-6.294, 5.346, 8.174], [-0.001, 2.668, 8.177], [-2.516, 6.229, 8.175], [-2.517, 2.669, 8.177], [-5.035, 6.228, 8.175], [-6.296, 1.783, 8.174], [-5.036, 2.668, 8.177], [-1.259, 0.869, 9.399], [-6.293, 0.87, 9.402], [-3.775, 0.87, 9.403], [-3.776, 4.432, 9.404], [-7.556, 3.582, 9.404], [-6.295, 4.43, 9.398], [-7.552, 0.019, 9.405], [-1.26, 4.432, 9.406], [-2.517, 0.018, 9.406], [-5.036, 3.581, 9.404], [-2.516, 3.578, 9.409], [-5.034, 0.02, 9.405], [-1.258, 1.472, 10.317], [-6.304, 1.457, 10.329], [-3.772, 1.464, 10.326], [-3.777, 5.035, 10.321], [-6.291, 5.038, 10.314], [-2.508, 6.547, 10.328], [-7.55, 2.991, 10.328], [-1.25, 5.028, 10.327], [-7.557, 6.552, 10.331], [-5.047, 2.989, 10.326], [-2.512, 2.991, 10.335], [-5.034, 6.555, 10.332], [-4.728, 1.32, 13.46], [-2.842, 4.903, 13.458], [-6.621, 4.899, 13.462], [-0.949, 1.326, 13.462], [-6.615, 0.094, 15.538], [-2.838, 0.096, 15.538], [-4.727, 3.654, 15.532], [-0.954, 3.656, 15.533], [-6.615, 4.864, 16.508], [-2.839, 4.866, 16.507], [-4.726, 1.304, 16.508], [-0.948, 1.305, 16.51], [-0.951, 3.646, 18.641], [-6.615, 0.084, 18.642], [-4.727, 3.645, 18.64], [-2.839, 0.084, 18.642], [-2.838, 2.394, 20.616], [-0.949, 5.954, 20.616], [-6.614, 2.394, 20.616], [-4.726, 5.954, 20.616], [-4.727, 1.162, 21.38], [-2.839, 4.722, 21.379], [-0.95, 1.162, 21.38], [-6.615, 4.723, 21.38], [-6.613, -0.089, 23.356], [-4.724, 3.472, 23.355], [-2.836, -0.091, 23.356], [-0.948, 3.472, 23.355]]}, "structure_relaxed_in_r2scan": {"lattice_angstrom": [[0.0, 7.121, 0.0], [-7.553, 0.0, 0.0], [-2.518, -2.612, 40.864]], "species": ["Si", "Si", "Si", "Si", "Si", "Si", "Si", "Si", "Ca", "Ca", "Ca", "Ca", "H", "H", "H", "H", "H", "H", "H", "H", "H", "H", "H", "H", "C", "C", "C", "C", "C", "C", "C", "C", "C", "C", "C", "C", "C", "C", "C", "C", "C", "C", "C", "C", "C", "C", "C", "C", "C", "C", "C", "C", "C", "C", "C", "C", "C", "C", "C", "C", "C", "C", "C", "C", "C", "C", "C", "C", "C", "C", "C", "C", "C", "C", "C", "C", "C", "C", "C", "C", "C", "C", "C", "C", "C", "C", "C", "C", "C", "C", "C", "C", "C", "C", "C", "C", "C", "C", "C", "C", "C", "C", "C", "C", "C", "C", "C", "C", "C", "C", "C", "C", "C", "C", "C", "C", "C", "C", "C", "C", "C", "C", "C", "C", "C", "C", "C", "C", "C", "C", "C", "C", "C", "C", "C", "C", "C", "C", "C", "C", "C", "C", "C", "C", "C", "C", "C", "C", "C", "C", "C", "C", "C", "C", "C", "C", "C", "C", "C", "C", "C", "C", "C", "C", "C", "C", "C", "C", "C", "C", "C", "C", "C", "C", "C", "C", "C", "C", "C", "C", "C", "C", "C", "C", "C", "C", "C", "C", "C", "C", "C", "C", "C", "C", "C", "C", "C", "C", "C", "C", "C", "C", "C", "C", "H", "H", "H", "H", "H", "H", "H", "H", "H", "H", "H", "H", "Ca", "Ca", "Ca", "Ca", "Si", "Si", "Si", "Si", "Si", "Si", "Si", "Si", "Ca", "Ca", "Ca", "Ca", "Si", "Si", "Si", "Si", "Si", "Si", "Si", "Si", "Ca", "Ca", "Ca", "Ca"], "cartesian_positions_angstrom": [[-5.986, 1.275, -15.306], [-2.21, 1.275, -15.309], [-4.099, 4.834, -15.308], [-0.321, 4.834, -15.311], [-5.986, 6.05, -14.386], [-2.21, 6.048, -14.388], [-0.321, 2.487, -14.383], [-4.098, 2.489, -14.381], [-5.985, 1.251, -12.269], [-2.21, 1.249, -12.28], [-4.098, 4.823, -12.27], [-0.32, 4.816, -12.282], [-7.551, 2.988, -9.078], [-2.515, 6.553, -9.076], [-6.294, 5.027, -9.078], [-5.043, 2.99, -9.078], [-1.25, 1.464, -9.078], [-5.037, 6.551, -9.077], [-7.554, 6.549, -9.078], [-1.261, 5.026, -9.079], [-3.78, 1.46, -9.076], [-2.513, 2.993, -9.074], [-6.3, 1.468, -9.078], [-3.775, 5.023, -9.074], [0.002, 3.579, -8.156], [-1.256, 4.433, -8.156], [-2.515, 3.582, -8.152], [-3.778, 0.87, -8.152], [0.001, 0.017, -8.156], [-5.039, 3.58, -8.156], [-6.296, 4.436, -8.155], [-2.516, 0.021, -8.153], [-1.256, 0.872, -8.155], [-6.296, 0.872, -8.157], [-3.778, 4.428, -8.152], [-5.038, 0.02, -8.154], [-0.0, 2.667, -6.927], [-1.26, 5.344, -6.926], [-6.295, 5.346, -6.926], [-1.26, 1.785, -6.927], [-2.519, 2.668, -6.924], [-2.517, 6.231, -6.924], [-0.002, 6.228, -6.926], [-3.777, 1.783, -6.924], [-6.294, 1.785, -6.927], [-5.034, 2.668, -6.926], [-3.774, 5.345, -6.925], [-5.034, 6.227, -6.926], [-1.257, 4.452, -5.663], [-3.778, 0.89, -5.662], [0.001, 3.56, -5.664], [-6.294, 4.452, -5.665], [-1.258, 0.892, -5.665], [-2.518, 0.002, -5.662], [-5.038, -0.0, -5.665], [0.0, 7.12, -5.665], [-2.517, 3.562, -5.664], [-3.777, 4.45, -5.663], [-6.295, 0.892, -5.664], [-5.036, 3.56, -5.664], [-3.776, 1.781, -4.405], [-1.259, 5.342, -4.405], [-0.0, 2.671, -4.406], [-6.295, 5.341, -4.406], [-1.259, 1.78, -4.406], [-3.777, 5.341, -4.406], [-7.553, 6.232, -4.406], [-2.518, 6.231, -4.405], [-5.036, 6.232, -4.406], [-6.295, 1.781, -4.405], [-2.517, 2.672, -4.406], [-5.035, 2.67, -4.405], [0.0, 0.0, -3.147], [-1.259, 4.451, -3.147], [0.0, 3.561, -3.147], [-1.259, 0.89, -3.147], [-5.036, 0.0, -3.147], [-6.294, 4.451, -3.147], [-5.036, 3.561, -3.147], [-6.294, 0.89, -3.147], [-2.518, 0.0, -3.147], [-3.777, 4.451, -3.147], [-2.518, 3.561, -3.147], [-3.777, 0.89, -3.147], [-6.294, 1.78, -1.888], [0.0, 6.231, -1.888], [-6.294, 5.341, -1.888], [0.0, 2.67, -1.888], [-3.777, 1.78, -1.888], [-5.036, 6.231, -1.888], [-3.777, 5.341, -1.888], [-5.036, 2.67, -1.888], [-1.259, 1.78, -1.888], [-2.518, 6.231, -1.888], [-1.259, 5.341, -1.888], [-2.518, 2.67, -1.888], [-5.036, 3.561, -0.629], [-6.294, 0.89, -0.629], [-5.036, 0.0, -0.629], [-6.294, 4.451, -0.629], [-2.518, 3.561, -0.629], [-3.777, 0.89, -0.629], [-2.518, 0.0, -0.629], [-3.777, 4.451, -0.629], [0.0, 3.561, -0.629], [-1.259, 0.89, -0.629], [0.0, 0.0, -0.629], [-1.259, 4.451, -0.629], [-3.777, 5.341, 0.629], [-5.036, 2.67, 0.629], [-3.777, 1.78, 0.629], [-5.036, 6.231, 0.629], [-1.259, 5.341, 0.629], [-2.518, 2.67, 0.629], [-1.259, 1.78, 0.629], [-2.518, 6.231, 0.629], [-6.294, 5.341, 0.629], [-7.553, 2.67, 0.629], [-6.294, 1.78, 0.629], [-7.553, 6.231, 0.629], [-2.518, 0.0, 1.888], [-3.777, 4.451, 1.888], [-2.518, 3.561, 1.888], [-3.777, 0.89, 1.888], [0.0, 0.0, 1.888], [-1.259, 4.451, 1.888], [0.0, 3.561, 1.888], [-1.259, 0.89, 1.888], [-5.036, 0.0, 1.888], [-6.294, 4.451, 1.888], [-5.036, 3.561, 1.888], [-6.294, 0.89, 1.888], [-1.259, 1.78, 3.147], [-2.518, 6.231, 3.147], [-1.259, 5.341, 3.147], [-2.518, 2.67, 3.147], [-6.294, 1.78, 3.147], [-7.553, 6.231, 3.147], [-6.294, 5.341, 3.147], [-7.553, 2.67, 3.147], [-3.777, 1.78, 3.147], [-5.036, 6.231, 3.147], [-3.777, 5.341, 3.147], [-5.036, 2.67, 3.147], [-5.035, -0.0, 4.406], [-5.036, 3.56, 4.406], [-0.0, 3.56, 4.406], [-1.258, 0.89, 4.406], [-2.518, 3.56, 4.406], [-7.553, -0.001, 4.406], [-1.259, 4.45, 4.405], [-6.294, 4.451, 4.405], [-3.776, 0.891, 4.406], [-3.777, 4.451, 4.405], [-2.518, 0.0, 4.405], [-6.294, 0.89, 4.405], [-2.517, 2.672, 5.665], [-0.0, 6.231, 5.665], [-5.036, 6.232, 5.664], [0.0, 2.672, 5.665], [-5.036, 2.671, 5.664], [-6.294, 5.342, 5.663], [-1.258, 1.781, 5.664], [-2.518, 6.232, 5.663], [-6.295, 1.781, 5.664], [-1.26, 5.341, 5.663], [-3.776, 1.782, 5.663], [-3.777, 5.341, 5.663], [-2.518, 7.121, 6.922], [-2.517, 3.562, 6.922], [-1.258, 4.453, 6.922], [-7.554, -0.001, 6.923], [-5.036, 3.561, 6.922], [-3.777, 0.891, 6.92], [-5.036, 7.121, 6.923], [-6.295, 0.891, 6.922], [-7.553, 3.56, 6.924], [-6.295, 4.452, 6.921], [-1.259, 0.891, 6.922], [-3.776, 4.452, 6.921], [-3.776, 5.344, 8.184], [-1.259, 5.344, 8.185], [-7.553, 6.227, 8.184], [-1.26, 1.784, 8.184], [-3.777, 1.783, 8.183], [-6.294, 5.343, 8.184], [0.0, 2.667, 8.185], [-2.518, 6.227, 8.183], [-2.519, 2.668, 8.184], [-5.035, 6.228, 8.183], [-6.293, 1.784, 8.184], [-5.035, 2.668, 8.183], [-1.258, 0.871, 9.412], [-6.296, 0.871, 9.412], [-3.775, 0.87, 9.411], [-3.777, 4.433, 9.413], [-7.554, 3.58, 9.414], [-6.295, 4.434, 9.416], [-7.553, 0.017, 9.413], [-1.258, 4.435, 9.416], [-2.516, 0.018, 9.411], [-5.036, 3.582, 9.412], [-2.517, 3.582, 9.411], [-5.035, 0.02, 9.411], [-1.262, 1.467, 10.333], [-6.298, 1.462, 10.335], [-3.769, 1.463, 10.334], [-3.783, 5.026, 10.335], [-6.292, 5.029, 10.337], [-2.517, 6.55, 10.334], [-7.553, 2.99, 10.336], [-1.256, 5.027, 10.338], [-7.554, 6.548, 10.335], [-5.036, 2.992, 10.334], [-2.518, 2.992, 10.334], [-5.034, 6.551, 10.333], [-4.728, 1.314, 13.507], [-2.839, 4.886, 13.506], [-6.617, 4.883, 13.507], [-0.95, 1.317, 13.511], [-6.615, 0.098, 15.614], [-2.838, 0.098, 15.614], [-4.727, 3.659, 15.607], [-0.95, 3.659, 15.609], [-6.615, 4.874, 16.534], [-2.839, 4.874, 16.534], [-4.727, 1.316, 16.536], [-0.951, 1.316, 16.537], [-0.951, 3.658, 18.722], [-6.616, 0.098, 18.723], [-4.727, 3.658, 18.721], [-2.839, 0.098, 18.723], [-2.839, 2.394, 20.693], [-0.951, 5.955, 20.693], [-6.616, 2.395, 20.693], [-4.727, 5.955, 20.692], [-4.728, 1.149, 21.39], [-2.839, 4.71, 21.39], [-0.951, 1.15, 21.39], [-6.616, 4.71, 21.391], [-6.616, -0.116, 23.364], [-4.728, 3.443, 23.362], [-2.839, -0.117, 23.363], [-0.951, 3.444, 23.363]]}}], "notes_on_the_results": {"notes": ["the search could add or remove atoms at the chemical potentials given, as if from a reservoir, and the interface energy includes what that gained; had the two crystals been their only source, with pure elements left over, the same cells would give 0.62 J/m², or less if those elements reacted in turn"]}, "run_times": ["structure search with the learned potential PET-MAD (244 atoms): 1,235 s on 16 vCPUs (Intel Xeon).", "r²SCAN relaxation in our DFT code (244 atoms): 199 s on 16 vCPUs (Intel Xeon).", "r²SCAN single point in our DFT code (244 atoms): 849 s on 16 vCPUs (Intel Xeon)."]}